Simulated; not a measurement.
{"formula": "SrRu2Sb2", "space_group": "I4/mmm", "property": "Mössbauer parameters", "of": {"nucleus": "121Sb"}, "method": {"name": "r²SCAN", "program": "dft", "known_error": "In our tests its isomer shifts missed 16 measured ones by 0.5 mm/s on average, and its quadrupole couplings missed 83 measured ones of various elements, three of them Sb's, by 10% in the median."}, "notes": ["The parameters are for atoms at rest. Velocities are for the γ ray of 37.13 keV. The coupling is eQVzz, for the ground level's tabulated quadrupole moment Q of −543 mb (Stone, IAEA, INDC(NDS)-0833, 2021).", "The isomer shift is against InSb, from the density at the nucleus by a straight line that is fitted to the measured shifts of 16 sites. In our tests that line put InSb itself at +0.47 mm/s, and not at zero. How well it ranks similar crystals hasn't been tested.", "Spin–orbit coupling is left out, which can move the gradients at and beside Sb. In our tests it moved some heavy elements' by next to nothing, and Bi's in Bi₂Se₃ by over half."], "structure": {"cell": {"a": 4.463, "c": 11.39}, "sites": [["Sr", "2a", 0, 0, 0], ["Ru", "4d", 0, 0.5, 0.25], ["Sb", "4e", 0, 0, 0.3631]], "relaxed_in": "r²SCAN", "starting_structure": "a calculated one from the Materials Project"}, "values": {"sites": {"Sb": {"isomer_shift_mm_per_s": 1.59, "quadrupole_coupling_mm_per_s": -6.53, "Vzz_1e21_V_per_m2": 14.9, "asymmetry": 0, "Vzz_axis": "along c"}}}, "ground_state": {"method": "r²SCAN", "program": "dft", "energy_above_hull_meV_per_atom": 48, "magnetic_order": "none"}, "notes_on_the_results": {"notes": ["By Löwdin's projections, Sb's valence shell holds 1.47 s and 3.35 p electrons, of which the p orbital along the axis of Vzz holds 1.04 electrons, and the two across it 1.16 each on average. These counts move charge from anions to cations, so they compare only between sites with like neighbours, and to about 0.03 electron. In our tests an imbalance of under 0.2 electron followed the gradient poorly. In a few test crystals an s electron was worth about −19 mm/s of shift, and a p electron +1."]}, "run_times": {"this_property": ["r²SCAN single point with electric field gradients (5 atoms, 3,888 k-points): 13 s on 16 vCPUs (Intel Xeon).", "r²SCAN single point with electric field gradients (5 atoms, 1,600 k-points): 17 s on 4 vCPUs (AMD EPYC).", "r²SCAN single point (5 atoms, 864 k-points): 17 s on 4 vCPUs (AMD EPYC).", "Together these used 5.7 vCPU-minutes."]}}